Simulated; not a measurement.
{"formula": "Np(HPO3)2", "space_group": "C2/m", "property": "effective masses", "method": {"name": "r²SCAN+rVV10 without spin–orbit coupling or phonons, as the bare bands' conductivity masses, averaged over each edge's carriers at 300 K", "program": "The DFT code and BoltzTraP2 26.3.1"}, "notes": ["The layers lie in the ab plane.", "A carrier's mass is the harmonic mean over directions.", "The distance to the next band is the least at one k-point, among the states within 0.1 eV of the edge.", "The moments are held in their order, which a real crystal may have lost at 300 K. Another order, even of nearly the same energy, can halve or double a heavy mass.", "Values are capped at 50 mₑ. A heavier mass is only rough, and the interpolation's noise can make it far too light.", "In reality an actinide's 5f bands are much changed by spin–orbit coupling and by correlation, which are left out, so the figures for any edge that is made of them are only a rough guide.", "The remaining notes are on the crystal's structure and ground state.", "A partly filled 5f shell has several states in r²SCAN, and a calculation can end in one that is up to 0.1 eV per atom above the lowest, with another gap and another ranking of the magnetic orders. An order of the 5f electrons can distort a crystal far more here than it really does: in our tests it strained a cubic one by 3.5%.", "The ground state's moments on neptunium are the spins alone, without the orbital moments that spin–orbit coupling brings. The real moments on neptunium, and their order, may be quite different, or they may vanish.", "r²SCAN puts the filled 5f levels of neptunium too high and the empty ones too low, so the real gap may be much wider than r²SCAN's, as it was by 1.5 to 2 eV in our tests of three dioxides.", "r²SCAN+rVV10 can choose the wrong magnetic order, or give one to a crystal that really has none."], "caution": "Some of these results are doubtful; see the notes after them.", "values": {"electron_mass_mₑ": 9.9, "electron_masses_by_direction_mₑ": {"along b": 3.3, "at 17° from [10−1]": "over 50", "at 18° from [101]": "over 50"}, "electron_mass_within_layers_mₑ": 6.6, "electron_density_of_states_mass_mₑ": 16, "effective_density_of_conduction_states_at_300_K_per_cm3": 1.5e+21, "distance_to_the_next_conduction_band_of_its_spin_eV": 0.1, "hole_mass_mₑ": 7.0, "hole_masses_by_direction_mₑ": {"along b": 2.3, "at 3° from a": "over 50", "at 3° from the normal to the ab plane": "over 50"}, "hole_mass_within_layers_mₑ": 4.6, "hole_density_of_states_mass_mₑ": 13, "effective_density_of_valence_states_at_300_K_per_cm3": 1.2e+21, "distance_to_the_next_valence_band_of_its_spin_eV": 0.08}, "structure": {"cell": {"a": 9.922, "b": 5.728, "c": 5.207, "beta": 90.91}, "sites": [["Np", "2a", 0, 0, 0], ["H", "4i", 0.3427, 0, 0.5911], ["P", "4i", 0.3324, 0, 0.323], ["O", "4i", 0.1821, 0, 0.255], ["O", "8j", 0.098, 0.2794, 0.7712]], "relaxed_in": "r²SCAN+rVV10", "starting_structure": "a calculated one, made by putting other elements into a structure from the Materials Project or the Crystallography Open Database and relaxing it with the learned potential PET-OMat"}, "ground_state": {"method": "r²SCAN+rVV10", "program": "dft", "energy_above_hull_meV_per_atom": 55, "magnetic_order": "antiferromagnetic"}, "notes_on_the_results": {"notes": ["Electrons: 3.29 mₑ along b, 14000 at 17° from [10−1] and 16000 at 18° from [101], with a harmonic mean of 9.87. Within the layers the mass runs from 3.29 mₑ along b to 15000 along a, with a harmonic mean of 6.58, or 6.17 with the heavier counted as 50. Their density-of-states mass, with all bands and valleys, is 15.6 mₑ. At the edge's own wavevector, the next band of its spin lies 0.18 eV higher. Among the states within 0.1 eV of the edge, that vertical distance falls to about 0.10 eV.", "Holes: 2.33 mₑ along b, 1100 at 3° from a and 9200 at 3° from the normal to the ab plane, with a harmonic mean of 6.96. Within the layers the mass runs from 2.33 mₑ along b to 1100 along a, with a harmonic mean of 4.64, or 4.44 with the heavier counted as 50. Their density-of-states mass, with all bands and valleys, is 13.0 mₑ. At the edge's own wavevector, the next band of its spin lies 0.20 eV lower. Among the states within 0.1 eV of the edge, that vertical distance falls to about 0.08 eV.", "The gap of these bands, 1.53 eV, is well under HSE06's, 3.92, so their edges may be other states than the real ones, or have other shapes.", "The magnetic cell is twice as large as the crystal's primitive cell. That folds the bands, so the next band can be the same one, brought from another wavevector.", "The remaining notes are on the crystal's structure and ground state.", "The crystal's relaxation began in space group P-3m1 with 11 atoms in the primitive cell, and didn't keep that symmetry."], "on_the_method": {"known_error": "We have no test on magnets or on bands as narrow as its electrons' and holes', whose masses depend strongly on the functional, and whose real carriers often hop as small polarons."}}, "run_times": {"this_property": ["r²SCAN+rVV10 single point with band energies, 5 runs (22 atoms, 192 k-points, spin-polarised): from 44 s (bands at 1 k-point) to 85 s (bands at 320 k-points) on 16 vCPUs (AMD EPYC), summing to 5.0 min.", "BoltzTraP2, band interpolation and Boltzmann transport (22 atoms, 14 bands, 309 irreducible k-points): 6 s on 4 vCPUs (Intel Xeon).", "Together these used 80 vCPU-minutes."]}}